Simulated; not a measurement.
{"film": "amorphous Ga–Zn oxide (Ga:Zn = 1:1)", "defect": "one added H", "method": "Plane-wave PAW DFT in VASP 6.6.1, with the potentials In_d, Ga_d_GW, Zn, O and H, at 450 eV, in a periodic amorphous cell of about 72 metal atoms, made self-consistent at the one k-point (¼, ¼, ¼). Each run begins with a rough one in PBEsol, which in a charged cell gives a BRMIX warning, as it starts from neutral atoms. Every run is a single point at a structure that r²SCAN relaxed in our DFT code, in a cell that a learned potential had quenched. A defect's structure is a minimum from a search about one site. It needn't be the lowest there, nor its charge the stable one. The cell has one defect for about 100 O, and a uniform background cancels any charge. Its O are matched to the perfect film's by the least movement, which also names any vacant site, and a distance from the defect is from the nearest of that site and its H. r²SCAN and LAK are meta-GGAs, and HSE06 is a screened hybrid. A quadrupole coupling, as NMR sees it, is C_Q = eQV_zz/h, where V_zz is the largest principal value in size of the electric field gradient at the nucleus, with the atoms at rest and no spin. η is that tensor's asymmetry, from 0 to 1, and near 1 the sign of C_Q means little. Q is 2.85783 for ²H, −25.58 for ¹⁷O, 772 for ¹¹⁵In, 107 for ⁷¹Ga and 122 for ⁶⁷Zn, in mb (Pyykkö, Mol. Phys. 116, 1328, 2018), the last good to 8%. The cores are frozen, so their polarisation is left out. The atoms described are any H, any hydroxyl's O, the nearest metal to any H on metal and, where electrons are trapped, the nearby metal or pair of metals whose spheres gain most s electrons in r²SCAN. Beside an H, those must also match the metals that hold the electrons in our DFT code. If that leaves no O or no metal, the most changed one is added, which is that within 4 Å whose 1s level the defect moves most, up or down. In, Ga and Zn count as bonded to O within 2.65, 2.35 and 2.5 Å, and to H within 2.45, 2.2 and 2.25, and H to O within 1.3.", "film's_making": "The film is modelled by 8 cubic, periodic and stoichiometric cells of 162 atoms, with no surface and no hydrogen of their own. A learned potential cooled each from a melt, at 10 K/ps from 1,900 to 700 K, at no pressure. r²SCAN relaxed the cells to zero pressure, though a cube keeps a shear stress of about 1 GPa, and aged them: it put a vacancy (neutral, and +2) or a proton at each O, or a hydride beside each metal atom, relaxed, undid that and relaxed again, and kept any form that was over 0.04 eV lower with no O–O or metal–metal bond. A wider search can still find lower ones. A sputtered or ALD film isn't made so, and its structure may differ.", "known_errors": "Against PySCF's r²SCAN with all electrons in 11 small molecules, the gradients at In, Ga and Zn were on average 10 to 12% too small with the usual potentials, and 2 to 4% with semicore ones, which free the next s and p shells. With either they were about 4% too small at O, and 3% too large at H. In four cells of amorphous InGaZnO₄, semicore potentials raised In's by 10%, Ga's by 9% and Zn's by 4%. No value here is corrected for that. In five defects' cells with the usual potentials, a cutoff of 600 eV or four k-points moved an element's in r²SCAN by under 1% on average. No larger cell was tried, and no second code has repeated a film.", "lab_check": "Against seven measured couplings of Zn, Ga and O in crystalline oxides and hydroxides, r²SCAN's median miss was 20%, which misses our bar of 15%, LAK's 20% and HSE06's 18%. r²SCAN's were 20 to 26% too small at three Ga, 43% at the one Zn, and up to 17% too large at three O. With semicore potentials, which we tried afterwards, its median miss was 18%. We found none at In or H, or in a film.", "series": "Quadrupole couplings: added H atoms in amorphous Ga–Zn oxide (Ga:Zn = 1:1)", "cell": {"name": "cell 8, site 138", "atoms_with_no_defect": "Ga36 Zn36 O90", "side_Å": 12.65, "film's_density_g/cm³": 5.17}, "charge": "+1", "hydrogen_is": "a hydroxyl", "atoms_within_4_Å_of_the_defect_or_described_below,_by_their_numbers_in_this_cell,_xyz_in_Å": "H 162: 0.00 0.00 0.00; O 133: 0.77 0.20 0.57; O 87: -1.21 -0.74 -1.26; Zn 50: 0.04 0.67 2.33; Zn 68: 1.68 -1.71 0.44; Zn 54: 2.34 1.13 -0.34; Ga 0: 0.19 -1.07 -2.48; Zn 39: -2.34 0.91 -1.12; O 120: 1.48 -1.95 -1.54; O 122: -2.77 0.93 0.73; O 103: 0.23 -2.80 1.13; O 154: -1.38 -0.58 2.73; O 150: 1.43 2.45 -1.33; Ga 21: -0.11 3.21 -0.79; Ga 11: -2.31 -2.23 -1.04; O 113: -1.44 2.48 -1.89; Ga 10: -2.91 -0.61 1.76; O 138: 0.85 0.42 -3.39; O 104: -0.79 3.40 0.86; O 126: 2.68 -1.27 2.20; O 158: 3.36 0.28 -1.75; O 149: -0.91 2.22 3.09; Zn 61: -2.44 2.60 1.71; O 161: -3.28 -2.14 0.58", "about_this_form": ["The film doesn't go back once this defect is undone, so its changes include a lasting rearrangement."], "nuclei": [{"nucleus": "²H of atom 162", "is": "a hydroxyl's H", "neighbours_(and_how_many_O_each_metal_has)": "nearest O at 0.979 and 1.90 Å; its O has Zn at 1.96 Å (4 O), Zn at 2.04 Å (4 O), Zn at 2.12 Å (4 O)", "C_Q_MHz": {"r²SCAN": 0.251, "LAK": 0.251, "HSE06": 0.252}, "η": {"r²SCAN": 0.06, "LAK": 0.06, "HSE06": 0.06}}, {"nucleus": "¹⁷O of atom 133", "is": "a hydroxyl's O", "neighbours_(and_how_many_O_each_metal_has)": "Zn at 1.96 Å (4 O), Zn at 2.04 Å (4 O), Zn at 2.12 Å (4 O); H at 0.979 Å", "from_the_defect_Å": 0.98, "in_the_perfect_film": "Zn at 1.93 Å (4 O), Ga at 1.95 Å (4 O), Zn at 2.07 Å (4 O), Zn at 2.16 Å (4 O)", "moved_from_there_Å": 0.5, "in_the_perfect_film_in_r²SCAN": {"C_Q_MHz": 4.4, "η": 0.51}, "C_Q_MHz": {"r²SCAN": -5.3, "LAK": -5.58, "HSE06": -5.37}, "η": {"r²SCAN": 0.88, "LAK": 0.79, "HSE06": 0.88}}, {"nucleus": "⁷¹Ga of atom 21", "is": "the most changed metal within 4 Å", "neighbours": "O at 1.80, 1.80, 1.87 and 1.88 Å; nearest metal Zn at 2.73 Å", "from_the_defect_Å": 3.31, "in_the_perfect_film": "O at 1.80, 1.83, 1.89 and 1.95 Å; nearest metal Zn at 2.74 Å", "moved_from_there_Å": 0.99, "in_the_perfect_film_in_r²SCAN": {"C_Q_MHz": -20.8, "η": 0.51}, "C_Q_MHz": {"r²SCAN": -20.4, "LAK": -20.4, "HSE06": -21.4}, "η": {"r²SCAN": 0.22, "LAK": 0.22, "HSE06": 0.21}}], "other_atoms_within_4_Å": {"columns": "the atom (and its neighbours), its distance from the defect in Å, C_Q in MHz in the perfect film in r²SCAN, the same here in r²SCAN, LAK and HSE06, and η here in r²SCAN", "rows": ["O 87 (Ga2Zn) 1.90 5.64 4.80 4.50 4.96 0.54", "Zn 50 (4 O) 2.42 16.7 15.6 15.7 15.7 0.59", "Zn 68 (4 O) 2.44 22.1 16.3 16.7 17.0 0.62", "Zn 54 (4 O) 2.62 25.4 20.3 20.5 20.7 0.96", "Ga 0 (4 O) 2.71 10.1 9.4 9.4 9.8 0.88", "Zn 39 (4 O) 2.75 12.0 -15.2 -15.3 -15.8 0.35", "O 120 (GaZn2) 2.89 5.49 5.18 4.87 5.35 0.42", "O 122 (GaZn2) 3.02 5.15 4.93 4.63 5.11 0.26", "O 103 (GaZn2) 3.03 4.10 3.65 3.41 3.78 0.30", "O 154 (Ga2Zn) 3.11 5.54 5.46 5.12 5.65 0.90", "O 150 (GaZn2) 3.14 4.08 4.14 3.79 4.32 0.26", "Ga 11 (4 O) 3.37 -8.0 -5.4 -5.5 -5.8 0.56", "O 113 (GaZn3) 3.44 -2.62 0.90 0.88 0.95 0.72", "Ga 10 (4 O) 3.45 -20.3 -20.5 -20.5 -21.3 0.82", "O 138 (Ga2Zn) 3.52 5.69 5.92 5.54 6.09 0.51", "O 104 (Ga2Zn, was Ga2Zn2) 3.60 -2.74 4.36 4.12 4.52 0.86", "O 126 (GaZn3) 3.69 -2.87 -3.23 -3.13 -3.32 0.64", "O 158 (GaZn2) 3.80 4.88 4.74 4.47 4.90 0.38", "O 149 (Ga2Zn2) 3.91 -3.08 -3.06 -2.94 -3.18 0.23", "Zn 61 (4 O) 3.95 24.6 24.4 24.9 24.8 0.65", "O 161 (Ga3) 3.95 6.35 6.33 5.93 6.57 0.45"]}, "run_times": ["r²SCAN ground state, with core levels and field gradients, in VASP, 2 runs (162 to 163 atoms): 551 to 565 s each on 16 vCPUs (AMD EPYC, Intel Xeon).", "LAK ground state, with core levels and field gradients, in VASP (163 atoms): 381 s on 16 vCPUs (Intel Xeon).", "HSE06 ground state, with core levels and field gradients, in VASP (163 atoms): 3,283 s on 16 vCPUs (AMD EPYC)."]}